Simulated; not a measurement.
{"formula": "KGdS2", "space_group": "R-3m", "property": "lattice thermal conductivity", "of": {"temperature_K": 300}, "method": {"name": "the phonons' Boltzmann equation with three-phonon, four-phonon and isotope scattering but none by spins, and wave-like tunnelling between branches, on forces from r²SCAN+rVV10", "program": "The DFT code, phono3py 4.13 and FourPhonon 1.3, with our own scripts for the force constants", "known_error": "In our test of r²SCAN near 300 K on 44 crystals that are bonded in three dimensions, it lay typically 13% above single crystals' measured values and 50% above polycrystals', and one in ten was off by a factor of 2. None of those was a metal or a magnet, or held hydrogen."}, "notes": ["The conductivity is a mean over directions, for the perfect lattice as it is at 0 K, whether or not that survives to this temperature.", "The force constants were fitted to the forces in 78 randomly displaced supercells, with Born charges found by perturbation theory with PBEsol, on the crystal as relaxed in that.", "The strongest bonds set the cubic forces' share, which says little of a loosely held atom.", "The carriers' medians are weighted by the heat that each mode carries, and that of the free path needn't be the product of the other two. These medians follow whichever modes still carry the heat, so more scattering can raise them.", "The carriers' speed along a direction is only its part that way, and the figures that name no direction are of the mean.", "Branches are counted from the lowest at each wavevector.", "The phonons' mesh has 3,969 wavevectors, and a listed mode's share of the heat is that of all its equivalent wavevectors together. The modes nearest Γ also stand for the longer waves that the mesh misses, so their shares, and those of the lowest frequencies, depend on the mesh.", "Tunnelling between branches is in the conductivity, and is left out of the shares of the heat and of the medians.", "The grains' walls are taken to scatter every phonon. The values by axis within one grain include tunnelling.", "The heat capacity and the diffusivity too are the vibrations' alone.", "Wavevectors q are in the reciprocal axes of the conventional cell.", "The remaining notes are on the crystal's structure and ground state.", "The gap in r²SCAN+rVV10 is typically 20 to 30% too narrow, by our tests.", "r²SCAN+rVV10 can choose the wrong magnetic order, or give one to a crystal that really has none."], "structure": {"cell": {"a": 4.07, "c": 21.799}, "sites": [["K", "3a", 0, 0, 0], ["Gd", "3b", 0, 0, 0.5], ["S", "6c", 0, 0, 0.2353]], "relaxed_in": "r²SCAN+rVV10", "starting_structure": "a measured one from the Crystallography Open Database"}, "values": {"conductivity_W_per_m_K": 5.0, "conductivity_by_axis_W_per_m_K": {"a": 6.1, "b": 6.1, "c": 2.8}, "isotopically_pure_conductivity_W_per_m_K": 5.1, "conductivity_in_100_nm_grains_W_per_m_K": 3.5, "conductivity_by_axis_within_one_100_nm_grain_W_per_m_K": {"a": 4.5, "b": 4.5, "c": 1.6}, "frequency_below_which_heat_is_carried_in_100_nm_grains_cm-1": {"50%": 75, "90%": 136}, "percent_of_heat_by_the_lowest_three_branches_in_100_nm_grains": 80, "lattice_thermal_diffusivity_mm2_per_s": 3.3, "isochoric_heat_capacity_MJ_per_m3_K": 1.49, "heat_carriers": {"median_free_path_nm": 25, "median_speed_km_per_s": 2.2, "median_lifetime_ps": 11, "percent_of_heat_capacity_that_carries_half_the_heat": 3.1}, "heat_carriers_along_the_best_direction": {"median_speed_km_per_s": 1.7, "median_lifetime_ps": 11, "percent_of_heat_capacity_that_carries_half_the_heat": 2.3}, "heat_carriers_along_the_worst_direction": {"median_speed_km_per_s": 1.6, "median_lifetime_ps": 30, "percent_of_heat_capacity_that_carries_half_the_heat": 0.3}, "frequency_below_which_heat_is_carried_cm-1": {"50%": 64, "90%": 124}, "percent_of_heat_by_frequency_cm-1": {"0 to 20": 10, "20 to 40": 20, "40 to 60": 17, "60 to 80": 20, "80 to 100": 16, "100 to 120": 7, "120 to 140": 5, "140 to 160": 2, "over 160": 5}, "percent_of_heat_by_branch": {"1": 25, "2": 30, "3": 29, "4": 5, "5": 3, "6": 2, "7 to 12": 4}, "modes_that_carry_the_most_heat": [{"branch": 3, "at": "q = (1/21, 0, 0)", "equivalent_wavevectors": 6, "frequency_cm-1": 22, "speed_km_per_s": 4.9, "lifetime_ps": 54, "percent_of_heat": 2.7}, {"branch": 1, "at": "q = (0, 1/21, 1/3)", "equivalent_wavevectors": 6, "frequency_cm-1": 18, "speed_km_per_s": 2.7, "lifetime_ps": 170, "percent_of_heat": 2.5}, {"branch": 2, "at": "q = (1/21, 0, 1/3)", "equivalent_wavevectors": 6, "frequency_cm-1": 18, "speed_km_per_s": 2.7, "lifetime_ps": 140, "percent_of_heat": 2.1}, {"branch": 3, "at": "q = (0, 0, 1/3)", "equivalent_wavevectors": 2, "frequency_cm-1": 22, "speed_km_per_s": 4.2, "lifetime_ps": 140, "percent_of_heat": 2.1}, {"branch": 1, "at": "q = (1/21, 0, 1/3)", "equivalent_wavevectors": 6, "frequency_cm-1": 16, "speed_km_per_s": 2.3, "lifetime_ps": 150, "percent_of_heat": 1.5}, {"branch": 2, "at": "q = (1/21, 0, 0)", "equivalent_wavevectors": 6, "frequency_cm-1": 13, "speed_km_per_s": 3.0, "lifetime_ps": 79, "percent_of_heat": 1.5}, {"branch": 3, "at": "q = (0, 1/21, 1/3)", "equivalent_wavevectors": 6, "frequency_cm-1": 29, "speed_km_per_s": 4.1, "lifetime_ps": 36, "percent_of_heat": 1.2}, {"branch": 3, "at": "q = (1/21, 1/21, 0)", "equivalent_wavevectors": 6, "frequency_cm-1": 38, "speed_km_per_s": 4.7, "lifetime_ps": 34, "percent_of_heat": 1.2}], "heat_capacity_weighted_anharmonic_linewidth_percent_of_frequency": 1.4, "cubic_forces_at_classical_thermal_displacements_percent_of_harmonic": 19, "four_phonon_percent_of_heat_carrying_phonons_scattering": 7, "tunnelling_percent_of_conductivity": 1}, "ground_state": {"method": "r²SCAN+rVV10", "program": "dft", "energy_above_hull_meV_per_atom": 0, "magnetic_order": "antiferromagnetic"}, "notes_on_the_results": {"notes": ["The forces are those of the antiferromagnetic state that was calculated, at 0 K. Its spins then have less symmetry than the crystal, so the fit averages the force constants over their domains, and misses the harmonic forces by 0.9%. Heat that the spins carry is left out, and so is their scattering of phonons. That scattering would lower the lattice's part, above all where the spins are disordered. In our test at 300 K, MnF₂, MnO and MnTe, and NiO and Fe₂O₃ with a U, came out at 0.7 to 1.4 times their measured conductivities, but Cr₂O₃ at 3.4 times.", "The conductivity would be 9% higher without four-phonon scattering, and 1% lower in the relaxation-time approximation.", "Our own correction for the longest sound waves, which phono3py's mesh samples poorly, gives 7% of the conductivity.", "By the fitted force constants, the lowest optical mode at Γ is 104 cm⁻¹, moving the atoms mostly perpendicular to c, with 76% of its kinetic energy on K and 23% on Gd; and the lowest mode of the waves that double the cell, at q = (0, 0, 3/2), is 40 cm⁻¹, moving the atoms mostly perpendicular to c, with 81% of its kinetic energy on Gd and 19% on S. A mode can be low because its atoms are heavy, so these shares needn't show which atom is held most loosely.", "A separate calculation of its harmonic spectrum, by frozen waves, found no imaginary mode at its own wavevectors.", "The remaining notes are on the crystal's structure and ground state.", "An estimate puts this formula's other structure higher. It rests on a stored DFT result in the DFT code's r²SCAN, shifted by a fit to the scale of the DFT code's r²SCAN+rVV10. Only the shift depends on a structure that a learned potential relaxed."]}, "run_times": {"this_property": ["Drawing of randomly displaced supercells: 1 s on 4 vCPUs (AMD EPYC).", "r²SCAN+rVV10 single point, 82 runs (spin-polarised): from 10 s (24 atoms, 2×2×2 k-mesh) to 43 s (40 atoms, 18 k-points) on 16 vCPUs (AMD EPYC), summing to 27 min.", "PBEsol single point, 2 runs (8 atoms, spin-polarised): 8 s (50 k-points) and 17 s (200 k-points) on 4 vCPUs (AMD EPYC).", "PBEsol relaxation (8 atoms, 50 k-points, spin-polarised, 5 steps): 13 s on 4 vCPUs (AMD EPYC).", "PBEsol single point with band energies (8 atoms, 200 k-points, bands at 115 k-points, spin-polarised): 9 s on 16 vCPUs (AMD EPYC).", "PBEsol single point with band energies (8 atoms, 200 k-points, bands at 21 k-points, spin-polarised): 19 s on 4 vCPUs (AMD EPYC).", "PBEsol DFPT permittivity and Born charges with their ground state (8 atoms, 80 k-points, further k-points of its own for the field's response, spin-polarised): 28 s on 16 vCPUs (AMD EPYC).", "phono3py and FourPhonon, phonon Boltzmann transport with three-phonon scattering and randomly sampled four-phonon processes, after a fit of force constants to given forces (4 atoms, 3,969 three-phonon q-points): 3.5 min on 16 vCPUs (AMD EPYC).", "Together these used 8.5 vCPU-hours."]}}